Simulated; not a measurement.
{"formula": "Ba2GaTiSe5", "space_group": "Cmc2_1", "property": "magnetic ground state among collinear orders", "method": {"name": "r²SCAN+rVV10", "program": "dft", "known_error": "On insulators without a U in our tests, it told rightly whether a magnet has a net moment or is an antiferromagnet in 124 of 135, missed measured ordered moments by 0.4 μB on average, and gave an order to 9 of 22 that really have none. Its competing phases and elements may have used any of our builds. Put on one zero, their energies agreed within 0.13 meV per atom in nine of ten, but about one magnetic run in fifty ended in another state."}, "notes": ["The moments are spins alone, and a site's is that within a sphere whose radius is about 0.4 of its atom's shortest bond.", "A label such as Se4 counts that element's sites, in the structure's order.", "Without a U, the gap in r²SCAN+rVV10 of a compound with moments on an open d shell can be several times too narrow."], "caution": "Some of these results are doubtful; see the notes after them.", "values": {"magnetic_order": "antiferromagnetic", "kind_of_order_is_decided_in_this_method": false, "net_moment_μB_per_formula_unit": 0.0, "site_moments_μB": {"Ti": [0.85, -0.85], "Se4": [0.03, -0.03]}, "list_of_orders": [{"order": "spins opposed in none of the Ti–Ti pairs at 4.11 Å, all at 6.97 Å and all at 9.44 Å", "energy_meV_per_magnetic_atom": -0.9}, {"order": "the ground state's order (spins opposed in none of the Ti–Ti pairs at 4.11 Å, all at 6.97 Å and none at 9.44 Å)", "energy_meV_per_magnetic_atom": -0.8}, {"order": "spins opposed in none of the Ti–Ti pairs at 4.11 Å, half at 6.97 Å and all at 9.44 Å", "energy_meV_per_magnetic_atom": -0.4}, {"order": "spins opposed in none of the Ti–Ti pairs at 4.11 Å, half at 6.97 Å and none at 9.44 Å", "energy_meV_per_magnetic_atom": -0.4}, {"order": "parallel spins", "energy_meV_per_magnetic_atom": 0}, {"order": "spins opposed in all of the Ti–Ti pairs at 4.11 Å, half at 6.97 Å and half at 9.44 Å", "energy_meV_per_magnetic_atom": 20}]}, "structure": {"cell": {"a": 4.115, "b": 18.418, "c": 12.987}, "sites": [["Ba", "4a", 0, 0.1229, 0], ["Ba", "4a", 0, 0.1341, 0.3788], ["Ga", "4a", 0, 0.4381, 0.2563], ["Ti", "4a", 0, 0.2104, 0.6682], ["Se", "4a", 0, 0.054, 0.6502], ["Se", "4a", 0, 0.2957, 0.0424], ["Se", "4a", 0, 0.3104, 0.3091], ["Se", "4a", 0, 0.3442, 0.6861], ["Se", "4a", 0, 0.5012, 0.4137]], "relaxed_in": "r²SCAN+rVV10", "starting_structure": "a calculated one from the Alexandria database"}, "ground_state": {"method": "r²SCAN+rVV10", "program": "dft", "energy_above_hull_meV_per_atom": 27}, "notes_on_the_results": {"notes": ["By their coarse meshes of k-points, the list's energies can be several meV off.", "The magnetic order is undecided, since the lowest states are too close to rank with confidence. One of them has a net moment of 1.0 μB per formula unit, and the values are for another. Spins are parallel out to 4.11 Å, and opposed in all of the Ti–Ti pairs at 6.97 Å and in none at 8.23 Å. The spins form alternating (001) layers, 6.5 Å apart.", "This is the lowest state found from nine collinear starts. The list's distances and energies, per Ti, are from rougher runs with fewer k-points, on the structure relaxed from parallel spins. With the full k-points, and relaxed only where that promised a gain, this state lies 0.8 meV per Ti below parallel spins. Relaxing this order promised next to no gain, so its structure is the one to which the parallel start relaxed. The order that is lowest in the list has no final run to set against this one, so the pattern of the opposed spins is in doubt. The list leaves out further states, from 0.0 up."]}}